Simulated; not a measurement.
{"formula": "ReCl2F6", "space_group": "Pc", "property": "electric field gradients and quadrupole couplings", "method": {"name": "r²SCAN+rVV10", "program": "dft", "known_error": "In our tests on 74 crystals, none a known magnet or with a U, 83 quadrupole couplings lay typically 10% from the measured ones, but small ones can be far off, and in four salts with nearly degenerate d orbitals Fe's Mössbauer splittings were mostly 1.6 to 3 times too large."}, "notes": ["The gradients are for atoms at rest. Vzz is the tensor's principal value of largest size. A coupling is the size of eQVzz/h, for the isotope's tabulated quadrupole moment Q (Stone, IAEA, INDC(NDS)-0833, 2021). A site's number counts its element's sites in the structure's order. The gradients are calculated with harder PAW data than usual, which can change the gradients at elements other than Re by about a tenth.", "Spin–orbit coupling is left out, which can move the gradients at and beside Re. In our tests it moved some heavy elements' by next to nothing, and Bi's in Bi₂Se₃ by over half.", "The gradients are those of the magnetic state, whose order, uneven filling of the orbitals or slight distortion can give a site a gradient or an asymmetry that the structure's symmetry forbids. Where it makes a site's atoms differ, the largest is given. An NQR line leaves out the hyperfine field of that order, which would split it.", "The remaining notes are on the crystal's structure and ground state.", "Without a U, the gap in r²SCAN+rVV10 of a compound with moments on an open d shell can be several times too narrow.", "The magnetic orders were compared without spin–orbit coupling, which is strong on Re, and can change which is lowest.", "r²SCAN+rVV10 can choose the wrong magnetic order, or give one to a crystal that really has none."], "caution": "Some of these results are doubtful; see the notes after them.", "structure": {"cell": {"a": 4.826, "b": 4.702, "c": 14.107, "beta": 90.51}, "sites": [["Re", "2a", 0, 0.3106, 0], ["Cl", "2a", 0.4147, 0.0393, 0.2467], ["Cl", "2a", 0.5842, 0.4264, 0.256], ["F", "2a", 0.139, 0.5513, 0.9101], ["F", "2a", 0.1395, 0.5278, 0.0976], ["F", "2a", 0.3119, 0.0836, -0.0026], ["F", "2a", 0.6882, 0.5377, 1.0026], ["F", "2a", 0.8596, 0.0961, 0.9019], ["F", "2a", 0.8616, 0.0676, 0.0893]], "relaxed_in": "r²SCAN+rVV10", "starting_structure": "a calculated one from the Alexandria database"}, "values": {"sites": {"Re": {"Vzz_1e21_V_per_m2": -31.0, "asymmetry": 0.47, "Vzz_axis": "at 57° to its shortest bond (to F)", "isotope": "187Re", "quadrupole_coupling_size_MHz": 1452, "highest_NQR_line_MHz": 419}, "Cl1": {"Vzz_1e21_V_per_m2": 54.6, "asymmetry": 0.04, "isotope": "35Cl", "quadrupole_coupling_size_MHz": 108, "highest_NQR_line_MHz": 54.0}, "Cl2": {"Vzz_1e21_V_per_m2": 54.2, "asymmetry": 0.04, "isotope": "35Cl", "quadrupole_coupling_size_MHz": 107, "highest_NQR_line_MHz": 53.6}, "F1": {"Vzz_1e21_V_per_m2": 7.34, "asymmetry": 0.68}, "F2": {"Vzz_1e21_V_per_m2": 7.74, "asymmetry": 0.73}, "F3": {"Vzz_1e21_V_per_m2": 8.35, "asymmetry": 0.81}, "F4": {"Vzz_1e21_V_per_m2": 8.36, "asymmetry": 0.82}, "F5": {"Vzz_1e21_V_per_m2": 7.7, "asymmetry": 0.74}, "F6": {"Vzz_1e21_V_per_m2": 7.34, "asymmetry": 0.69}}}, "ground_state": {"method": "r²SCAN+rVV10", "program": "dft", "energy_above_hull_meV_per_atom": 25, "magnetic_order": "ferromagnetic", "kind_of_order_is_decided_in_this_method": false}, "notes_on_the_results": {"notes": ["By Löwdin's projections, Re's d orbitals hold 4.23 electrons, and dxy + dx²−y² − (dxz + dyz)/2 − dz² is −0.48, with z along the axis of Vzz. These counts move charge from anions to cations, so they compare only between sites with like neighbours, and to about 0.03 electron. A positive imbalance makes Vzz more positive, but uneven p orbitals, which aren't counted, often outweigh it.", "Where the asymmetry is near 1, Vzz's sign and axis say little.", "The remaining notes are on the crystal's structure and ground state.", "The crystal's relaxation moved far from the starting structure.", "The magnetic order is undecided, since the lowest states are too close to rank with confidence."]}, "run_times": {"this_property": ["r²SCAN+rVV10 single point with electric field gradients (18 atoms, 120 k-points, spin-polarised, 800 eV cutoff): 3.5 min on 16 vCPUs (Intel Xeon).", "r²SCAN+rVV10 single point (18 atoms, 120 k-points, spin-polarised): 86 s on 16 vCPUs (Intel Xeon).", "Together these used 79 vCPU-minutes."]}}